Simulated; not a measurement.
{"formula": "CeTeCl", "space_group": "P4/nmm", "property": "lattice thermal conductivity", "of": {"temperature_K": 300}, "method": {"name": "the phonons' Boltzmann equation with three-phonon, four-phonon and isotope scattering but none by spins, and wave-like tunnelling between branches, on forces from r²SCAN+rVV10", "program": "The DFT code, phono3py 4.13 and FourPhonon 1.3, with our own scripts for the force constants", "known_error": "In our test of r²SCAN near 300 K on 44 crystals that are bonded in three dimensions, it lay typically 13% above single crystals' measured values and 50% above polycrystals', and one in ten was off by a factor of 2. None of those was a metal or a magnet, or held hydrogen."}, "notes": ["The crystal is taken as perfectly ordered, and any mixing of its elements on one kind of site, as in a solid solution, would usually lower the conductivity, and greatly if their masses differ widely.", "The conductivity is a mean over directions, for the perfect lattice as it is at 0 K, whether or not that survives to this temperature.", "The force constants were fitted to the forces in 54 randomly displaced supercells, with Born charges found by perturbation theory with PBEsol+U, on the crystal as relaxed in that, with a U of 4 eV on Ce.", "The forces are those of the antiferromagnetic state that was calculated, at 0 K. Heat that the spins carry is left out, and so is their scattering of phonons. That scattering would lower the lattice's part, above all where the spins are disordered. In our test at 300 K, MnF₂, MnO and MnTe, and NiO and Fe₂O₃ with a U, came out at 0.7 to 1.4 times their measured conductivities, but Cr₂O₃ at 3.4 times.", "The strongest bonds set the cubic forces' share, which says little of a loosely held atom.", "The carriers' medians are weighted by the heat that each mode carries, and that of the free path needn't be the product of the other two. These medians follow whichever modes still carry the heat, so more scattering can raise them.", "Branches are counted from the lowest at each wavevector.", "The phonons' mesh has 2,025 wavevectors, and a listed mode's share of the heat is that of all its equivalent wavevectors together. The modes nearest Γ also stand for the longer waves that the mesh misses, so their shares, and those of the lowest frequencies, depend on the mesh.", "Tunnelling between branches is in the conductivity, and is left out of the shares of the heat and of the medians.", "The heat capacity and the diffusivity too are the vibrations' alone.", "Wavevectors q are in the reciprocal axes of the conventional cell.", "The values leave out spin–orbit coupling.", "The remaining notes are on the crystal's structure and ground state.", "r²SCAN leaves the 4f electron of trivalent Ce at the Fermi level, which can make an insulator a metal. A partly filled 4f shell has several states in r²SCAN, and a calculation can end in one that is up to 0.1 eV per atom above the lowest.", "The ground state leaves out spin–orbit coupling, which may narrow its gap.", "Beside the open 4f shell of trivalent Ce, Eu or Yb, the gap in r²SCAN+rVV10 usually opens at the 4f levels, and was 4 to 8 times too narrow in our tests on five oxides.", "r²SCAN+rVV10 can choose the wrong magnetic order, or give one to a crystal that really has none."], "caution": "The crystal's structure or ground state is in some doubt; see the notes after the results.", "values": {"conductivity_W_per_m_K": 3.9, "conductivity_by_axis_W_per_m_K": {"a": 4.3, "b": 4.3, "c": 3.2}, "isotopically_pure_conductivity_W_per_m_K": 4.0, "conductivity_in_100_nm_grains_W_per_m_K": 3.1, "conductivity_by_axis_within_one_100_nm_grain_W_per_m_K": {"a": 3.5, "b": 3.5, "c": 2.3}, "frequency_below_which_heat_is_carried_in_100_nm_grains_cm-1": {"50%": 77, "90%": 190}, "percent_of_heat_by_the_lowest_three_branches_in_100_nm_grains": 43, "lattice_thermal_diffusivity_mm2_per_s": 2.7, "isochoric_heat_capacity_MJ_per_m3_K": 1.44, "heat_carriers": {"median_free_path_nm": 11, "median_speed_km_per_s": 2.2, "median_lifetime_ps": 6.6, "percent_of_heat_capacity_that_carries_half_the_heat": 5.4}, "frequency_below_which_heat_is_carried_cm-1": {"50%": 66, "90%": 178}, "percent_of_heat_by_frequency_cm-1": {"0 to 25": 16, "25 to 50": 21, "50 to 75": 20, "75 to 100": 14, "100 to 125": 7, "125 to 150": 5, "150 to 175": 5, "175 to 200": 5, "200 to 225": 4, "over 225": 2}, "percent_of_heat_by_branch": {"1": 19, "2": 14, "3": 18, "4": 7, "5": 9, "6": 2, "7 to 18": 31}, "modes_that_carry_the_most_heat": [{"branch": 3, "at": "q = (1/15, 0, 0)", "equivalent_wavevectors": 4, "frequency_cm-1": 19, "speed_km_per_s": 3.9, "lifetime_ps": 62, "percent_of_heat": 2.3}, {"branch": 3, "at": "q = (1/15, 0, 1/9)", "equivalent_wavevectors": 8, "frequency_cm-1": 27, "speed_km_per_s": 4.0, "lifetime_ps": 34, "percent_of_heat": 2.2}, {"branch": 3, "at": "q = (0, 0, 1/9)", "equivalent_wavevectors": 2, "frequency_cm-1": 19, "speed_km_per_s": 4.2, "lifetime_ps": 100, "percent_of_heat": 2.0}, {"branch": 1, "at": "q = (1/15, 0, 1/9)", "equivalent_wavevectors": 8, "frequency_cm-1": 15, "speed_km_per_s": 2.2, "lifetime_ps": 79, "percent_of_heat": 1.6}, {"branch": 1, "at": "q = (1/15, 0, 0)", "equivalent_wavevectors": 4, "frequency_cm-1": 11, "speed_km_per_s": 2.2, "lifetime_ps": 90, "percent_of_heat": 1.1}, {"branch": 1, "at": "q = (1/15, 1/15, 0)", "equivalent_wavevectors": 4, "frequency_cm-1": 14, "speed_km_per_s": 1.9, "lifetime_ps": 130, "percent_of_heat": 1.0}, {"branch": 1, "at": "q = (1/15, 1/15, 1/9)", "equivalent_wavevectors": 8, "frequency_cm-1": 17, "speed_km_per_s": 2.0, "lifetime_ps": 58, "percent_of_heat": 0.9}, {"branch": 2, "at": "q = (1/15, 0, 1/9)", "equivalent_wavevectors": 8, "frequency_cm-1": 16, "speed_km_per_s": 2.4, "lifetime_ps": 35, "percent_of_heat": 0.8}], "heat_capacity_weighted_anharmonic_linewidth_percent_of_frequency": 1.8, "cubic_forces_at_classical_thermal_displacements_percent_of_harmonic": 16, "four_phonon_percent_of_heat_carrying_phonons_scattering": 8, "tunnelling_percent_of_conductivity": 3}, "structure": {"origin_choice": 2, "cell": {"a": 4.493, "c": 8.219}, "sites": [["Ce", "2c", 0.25, 0.25, 0.2405], ["Te", "2c", 0.25, 0.25, 0.6381], ["Cl", "2a", 0.75, 0.25, 0]], "relaxed_in": "r²SCAN+rVV10", "starting_structure": "a calculated one from the Materials Project"}, "ground_state": {"method": "r²SCAN+rVV10", "program": "dft", "energy_above_hull_meV_per_atom": 0, "magnetic_order": "antiferromagnetic", "kind_of_order_is_decided_in_this_method": false}, "notes_on_the_results": {"notes": ["The conductivity would be 10% higher without four-phonon scattering, and 2% lower in the relaxation-time approximation.", "Our own correction for the longest sound waves, which phono3py's mesh samples poorly, gives 6% of the conductivity.", "The grains' walls are taken to scatter every phonon. The conductivity in grains includes 0.12 W/(m K) of tunnelling, which was calculated again with the walls' scattering added to the modes' widths. The values by axis within one grain include tunnelling.", "Tunnelling isn't calculated again for the mean values without four-phonon scattering and with one isotope of each element, but is held at 0.12 W/(m K).", "By the fitted force constants, the lowest optical mode at Γ is 60 cm⁻¹, moving the atoms mostly perpendicular to c, with 73% of its kinetic energy on Ce and 27% on Te; and the lowest mode of the waves that double the cell, at Z, is 41 cm⁻¹, moving the atoms mostly perpendicular to c, with 55% of its kinetic energy on Te and 45% on Ce. A mode can be low because its atoms are heavy, so these shares needn't show which atom is held most loosely.", "The fitted force constants give no imaginary phonon.", "Its harmonic spectrum, by frozen waves, isn't settled, since with the k-points and the smearing of the runs for the forces, and no atom moved, a moment ended 2.0 μB from its value in the relaxed crystal. So its stability isn't known, and the same may have spoilt the numbers here.", "The remaining notes are on the crystal's structure and ground state.", "The magnetic order is undecided, since the lowest states are too close to rank with confidence.", "The gap depends on the order: in r²SCAN+rVV10 and on the same k-points, another state, with a net moment of 1.0 μB per formula unit, has a gap that is 0.09 eV narrower."]}, "run_times": {"this_property": ["Drawing of randomly displaced supercells: 1 s on 4 vCPUs (AMD EPYC).", "r²SCAN+rVV10 single point, 58 runs (spin-polarised): from 33 s (36 atoms, 2×2×2 k-mesh) to 3.6 min (60 atoms, 12 k-points) on 16 vCPUs (AMD EPYC), summing to 75 min.", "PBEsol+U single point, 12 runs (spin-polarised): from 36 s (12 atoms, 3×3×3 k-mesh, light settings) to 3.8 min (12 atoms, 192 k-points) on 4 vCPUs (AMD EPYC), summing to 20 min.", "PBEsol+U search for the lowest filling of the orbitals, 2 runs (12 atoms, 8 k-points, spin-polarised, light settings): 14 s to 2.5 min each on 4 vCPUs (AMD EPYC).", "PBEsol+U relaxation (12 atoms, 64 k-points, spin-polarised, 5 steps): 5.5 min on 4 vCPUs (AMD EPYC).", "PBEsol+U relaxation, 2 runs (12 atoms, spin-polarised): 71 s (72 k-points, 4 steps) and 73 s (120 k-points, 2 steps) on 16 vCPUs (AMD EPYC).", "PBEsol+U single point with band energies, 3 runs (6 atoms, 216 k-points, spin-polarised): from 53 s (bands at 4 k-points) to 84 s (bands at 145 k-points) on 4 vCPUs (AMD EPYC), summing to 3.2 min.", "PBEsol+U DFPT permittivity and Born charges with their ground state (6 atoms, 216 k-points, 960-point k-mesh for the field's response in a reduced basis, 2,688-point k-mesh for the sum of the electric susceptibility, spin-polarised): 4.5 min on 32 vCPUs (AMD EPYC).", "phono3py and FourPhonon, phonon Boltzmann transport with three-phonon scattering and randomly sampled four-phonon processes, after a fit of force constants to given forces (6 atoms, 2,025 three-phonon q-points): 3.5 min on 16 vCPUs (AMD EPYC).", "Together these used 26 vCPU-hours."]}}